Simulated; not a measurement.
{"title": "A matched pair for the selective deposition of HfO₂: Hf(NMe₂)₄, with AcOH as the inhibitor, on oxidised TiN and on HfO₂", "precursor": "Hf(NMe₂)₄ [tetrakis(dimethylamido)hafnium]", "inhibitor": "AcOH [acetic acid]", "co-reactant": "H₂O [water]", "series": ["Selective deposition: Hf(NMe₂)₄ [tetrakis(dimethylamido)hafnium], after AcOH [acetic acid], on two surfaces. The first is each member in turn, and the second is amorphous HfO₂ with 6.7 OH per nm²", "Selective deposition: Hf(NMe₂)₄ [tetrakis(dimethylamido)hafnium], after each inhibitor, on two surfaces. The first is TiN(111), with a full layer of O in the places of the next N, and H on one O in three, and the second is amorphous HfO₂ with 6.7 OH per nm²"], "method": "Plane-wave PAW DFT, on periodic slabs. Learned potentials quenched any glass and proposed the poses and paths, and r²SCAN+rVV10 refined the lowest, so it gives the structures, bond lengths and charges. The other functionals' energies are single points on those structures, with hybrids only where the slab has a gap. A lower pose or path may exist, and only a few sorts of first reaction were searched. On a layer those were up to three sorts at what is left of the surface, and one attack on the inhibitor.", "known_errors": "Such calculations failed our test of whether they predict a measured selectivity. A kinetic rule, which we fixed beforehand, turned their energies into a call of growth on one surface, on the other, or with no selectivity. It was right for 22 of 50 published cases (44%), where always saying “no selectivity” is right for 25. Of the 25 selective cases it got 6 and had 3 backwards, and it called 9 of the other 25 selective. Where all the functionals agreed it was right for 19 of 38. On 24 further cases it got 11, as does that same guess. This tests the slabs, the energies and that rule together, and says nothing of any one energy's accuracy. The simpler comparisons of rates that are given here weren't tested themselves, and neither they nor the methods' agreement should be read as a forecast of whether or where a film grows. Each surface is one small, ideal patch, which is taken to stay as it is. A rate is that of the most reactive site that was found, however scarce, so a face with few such sites can seem as reactive as one with many. Steps, grain boundaries, dirt, later reactions, the precursor's decomposition in the gas and the growth of nuclei are left out, so a ratio of first steps' rates isn't a film's selectivity. This method's transition states missed our check against measurements: r²SCAN+rVV10 put 18 of 19, mostly of small molecules on silicon and metals, lower against the gas than experiments do, and was off by 0.38 eV on average (76% of their mean size, or 3.7 decades in a rate at 250 °C), and rev-vdW-DF2 by 0.30 eV (59%). A second check judged r²SCAN+rVV10's mean errors by pass marks that we fixed beforehand. Its measurements are mostly of small molecules, and its desorptions mostly of weakly bound ones, near 200 K. The 55 free-energy barriers to desorption from metals were 22% off, mostly too high, which passes, but is no better than guessing one value for all (rev-vdW-DF2 was 30% off, mostly too low, and misses). Without Au and Ag r²SCAN+rVV10's error is 32%, which would miss. The 31 on bare oxides and graphite were 18% off, which passes (rev-vdW-DF2 was 29% off, and misses). The 20 prefactors of desorption were 1.5 decades off, mostly too high, which only just passes, but is no better than guessing one value for all. The 16 free-energy barriers to a first reaction on metals were 26% off, mostly too low, which misses (rev-vdW-DF2 was 26% off, mostly too low, and misses). The 14 free-energy barriers to a layer's decomposition on metals were 51% off, mostly too high, which misses, and is no better than guessing one value for all (rev-vdW-DF2 was 50% off, and misses). The worst was four times too high, in a perfect layer that left its fragments no free site, and 3 more layers gave no value. The 10 chances that a precursor reacts at a collision were 4.2 decades off, too high in 8, which misses, and is no better than guessing one value for all (rev-vdW-DF2 was 4.0 decades off, too high in 8, and misses). About half of those references are our estimates from the dose that saturates a face, whereas the calculation is for its best site. The 12 chances that H₂ or CH₄ reacts at a collision with a metal were 1.6 decades off, too high in 12, which passes (rev-vdW-DF2 was 1.0 decades off, too high in 10, and passes). The 43 full layers' densities were 27% off, which misses. On metals the outcome was right for 42 of 43 molecules that react on heating, and 18 of 27 that leave whole, which misses. Another 5 of its slowest cases hadn't ended. No rate was checked for a precursor of Mo, Ru or Hf, on a native oxide, or for any precursor on a layer. Our oxidised TiN ends in a closed, ordered layer, in which each O is bonded to three Ti, with no terminal OH or open Ti. In r²SCAN+rVV10 at 250 °C, eight inhibitors reacted 3 to 26 decades more slowly on it than on our amorphous TiO₂, so a real, disordered oxide on TiN may be far more reactive.", "definitions": "Energies are electronic ones, in eV, with no zero-point term. A binding energy, a top and a reaction energy count from the surface and the molecule apart, and are negative where they lie lower. A reaction's top is its highest saddle, or what stands in for one, and its products may lie higher still. Its barrier is that top above the whole molecule's bound state, as it's given. No barrier was searched between that state and the gas or a path's start, so the desorption barrier is taken as the binding's size. A reaction's values are those of the site where its path was followed, and its product may lie lower at another. A table of the fastest reaction's rates takes each method's own fastest at each temperature. But on a layer each reaction's way in from the gas was followed too, and gives the top where it's the harder step. A layer's loss counts from the intact layer, with any co-reactant apart. It's that of one of the better-held molecules, so a weaker one may go sooner, and the last ones later. A method that has no value for it is given r²SCAN+rVV10's in the fates. Those and the uptakes are a freshly dosed layer's, before any co-reactant. A star marks what is bound to the surface, and ·H a molecule or ligand that has taken up a hydrogen.", "rates": {"about": "Rates are by transition-state theory, from each named method's energies on r²SCAN+rVV10's structures, with a value for each temperature. The spread is the range of the methods' logarithms. rev-vdW-DF2 and optB88-vdW are close kin, so their agreement shows little. Gases are ideal, with their translation, rigid rotation, symmetry number and spin. Calculated vibrations are r²SCAN+rVV10's harmonic ones, of the whole molecule and of the surface's light atoms that it engages. A small imaginary one counts as real, and any under 50 cm⁻¹ is raised to that. Estimated vibrations come from a rule of ours, which turns a gas's rigid motions into soft vibrations and is fitted to calculated ones, so their prefactors are only typical ones. On 919 calculated states, most of them outside that fit, it misses the free energy's thermal part by 12% on average (about 13-fold in a rate at 280 °C), and by far more with bulky ligands, so it's shifted to match a like calculated state where there is one. For a bulky precursor that is bonded or reacting on an insulator's layer, that shift instead comes from fits of ours to how tightly its structure is held, made on about 4,000 calculated states. With each face left out in turn, they miss those states' thermal part by 5% on average (about threefold in a rate at 250 °C). They're less sure in the most crowded states, and at a top that is no saddle. Every site is taken to cover 0.2 nm², to match the calculated one, to ignore its neighbours and to trap each molecule that strikes it while it's empty. Desorption follows from that by detailed balance. “At once” marks a constant over kT/h, about 10¹³ s⁻¹, where this theory fails and no spread is given. A reaction's rate is how fast an unreacted site is converted for good, if that were its only reaction. A product can fall back until its by-product leaves, or until a further step uses it up, which is assumed to take a second. Only the time that a site spends unreacted is counted, so a rate can exceed that step's. A reaction with no barrier, whose product lies below the bound molecule, is taken straight from the gas, with no wait as that molecule, so its rate is an upper limit. A layer's group that leaves as a molecule counts as lost only once it's in the gas. The rate includes the wait for a molecule, so it can't exceed the collisions, and methods that all reach that limit may still differ on the barrier. Tunnelling, other conformers and a weakly bound molecule's free gliding are left out, so the spread isn't the whole error. These are single steps on an ideal face, and not rates of growth.", "celsius": [150, 250, 350], "pressures_Pa": {"precursor": 10, "inhibitor": 100, "co-reactant": 100}}, "surfaces": {"oxidised TiN": {"is": "TiN(111), with a full layer of O in the places of the next N, and H on one O in three", "note": "The full, ordered layer is an idealised ending.", "work_function_eV": {"r²SCAN+rVV10": 3.53}}, "HfO₂": {"is": "amorphous HfO₂ with 6.7 OH per nm²", "note": "This is one patch of 1.2 nm² of one glass, whose sites differ from each other and from other patches'.", "slab's_band_edges_from_the_vacuum_eV": {"r²SCAN+rVV10": {"highest_filled": -5.69, "lowest_empty": -1.4}, "HSE06-D3(BJ)": {"highest_filled": -6.39, "lowest_empty": -1.07}}}}, "precursor_on_the_clean_surfaces": {"oxidised TiN": {"cell": "0.93 nm², 112 atoms before the gas, 3×3 k-points and 540 eV", "doubts": ["Some of these results are doubtful; see the notes after them."], "whole_molecule": {"held_by": "no bond or hydrogen bond, going by distances", "shortest_distances_Å": {"its H to the face's H": 2.07}, "bader_charge_of_the_bound_molecule_e": 0.02, "binding_energy_eV": {"r²SCAN+rVV10": -0.66, "rev-vdW-DF2": -0.55, "optB88-vdW": -0.79, "spread": "0.24 eV (36%)"}, "vibrations": "calculated", "desorption": {"log10_rate_constant_per_second": {"r²SCAN+rVV10": [11.6, 12.9, "at once"], "rev-vdW-DF2": ["at once", "at once", "at once"], "optB88-vdW": [10.1, 11.7, 12.7]}}}, "fastest_reaction_by_r²SCAN+rVV10_at_250_C": {"equation": "O–H* + Hf(NMe₂)₄ → O–Hf(NMe₂)₃* + HNMe₂, with further changes of bonds", "doubts": ["Some of these results are doubtful; see the notes after them."], "sort": "exchange of its NMe₂ with the face's O–H", "desorption_barrier_of_the_by_product_eV": "The products lie under 0.1 eV higher apart than where the path ended, which may be a strained state.", "vibrations": "calculated", "notes_on_the_results": {"doubts": ["No barrier was found on the path to its product, so its rate is an upper limit.", "Bonds other than its own changed too, and the energies include that.", "On its path the molecule comes near its periodic image, so the values include that contact."]}}, "log10_rate_of_the_fastest_reaction_per_site_per_second": {"r²SCAN+rVV10": [4.1, 4.1, 4.0], "rev-vdW-DF2": [4.1, 4.1, 4.0], "optB88-vdW": [4.1, 4.1, 4.0], "spread": [0.0, 0.0, 0.0]}, "notes_on_the_results": {"doubts": ["The search for poses also met a reacted state (Hf(NMe₂)₄ → HfC₈H₂₄N₄(H₂)*, with what it took from the face in brackets) at about -3.7 eV in r²SCAN+rVV10, below the bound molecule and every product on the surface that is given. No path to it is given, so the molecule may be held more firmly than these values and rates suggest."]}}, "HfO₂": {"cell": "1.19 nm², 105 atoms before the gas, 1×1 k-points and 540 eV", "doubts": ["Some of these results are doubtful; see the notes after them."], "whole_molecule": {"held_by": "1 bond between its Hf and the face's O, 1 bond between its N and the face's Hf and 1 hydrogen bond between its N and the face's H", "shortest_distances_Å": {"its Hf to the face's O": 2.13, "its N to the face's Hf": 2.33, "its N to the face's H": 1.88}, "its_most_stretched_bond": "Hf–N, by 11%", "bader_charge_of_the_bound_molecule_e": 0.07, "binding_energy_eV": {"r²SCAN+rVV10": -2.19, "rev-vdW-DF2": -1.83, "optB88-vdW": -2.14, "HSE06-D3(BJ)": -2.18, "ωB97M-V": -2.24, "spread": "0.41 eV (19%)"}, "vibrations": "calculated", "desorption": {"log10_rate_constant_per_second": {"r²SCAN+rVV10": [-2.5, 2.2, 5.5], "rev-vdW-DF2": [1.7, 5.7, 8.3], "optB88-vdW": [-1.9, 2.7, 5.9], "HSE06-D3(BJ)": [-2.4, 2.3, 5.5], "ωB97M-V": [-3.2, 1.7, 5.0], "spread": [4.9, 4.0]}}}, "fastest_reaction_by_r²SCAN+rVV10_at_250_C": {"equation": "O–H* + Hf(NMe₂)₄ → O–Hf(NMe₂)₃* + HNMe₂", "doubts": ["Some of these results are doubtful; see the notes after them."], "sort": "exchange of its NMe₂ with the face's O–H", "lengths_at_its_top_Å": {"O–H, parting": 1.1, "H–N, forming": 1.5, "Hf–O, forming": 2.56}, "barrier_eV": {"r²SCAN+rVV10": 0.13, "rev-vdW-DF2": 0.16, "optB88-vdW": 0.12, "HSE06-D3(BJ)": 0.13, "ωB97M-V": 0.11, "spread": "0.05 eV (38%)"}, "desorption_barrier_of_the_by_product_eV": {"r²SCAN+rVV10": 1.08, "rev-vdW-DF2": 0.94, "optB88-vdW": 1.08, "HSE06-D3(BJ)": 0.92, "ωB97M-V": 1.17, "spread": "0.25 eV (23%)"}, "vibrations": "calculated and estimated", "notes_on_the_results": {"doubts": ["Another proposed path, which might be lower, came to nothing in DFT."]}}, "other_reactions": [{"equation": "Hf(NMe₂)₄ → HfC₈H₂₄N₄(H)*, with what it took from the face in brackets", "no_result": "DFT followed it, but its top, its product or its rate was unsound, so its values are left out. As calculated it wasn't clearly faster than those that are given, though it might be."}, {"equation": "Hf(NMe₂)₄ → Hf(NMe₂)₃* + NMe₂*", "no_result": "DFT followed it, but its top, its product or its rate was unsound, so its values are left out. As calculated it wasn't clearly faster than those that are given, though it might be."}], "notes_on_the_results": {"doubts": ["The face has rearranged under the bound molecule, in that 1 of its Hf–O bonds parted. The binding includes that, and no barrier to it was searched for."]}}}, "inhibitor_on_the_clean_surfaces": {"oxidised TiN": {"cell": "0.93 nm², 112 atoms before the gas, 3×3 k-points and 540 eV", "whole_molecule": {"held_by": "1 hydrogen bond between its H and the face's O and 2 hydrogen bonds between its O and the face's H", "shortest_distances_Å": {"its H to the face's O": 1.59, "its O to the face's H": 1.67}, "its_most_stretched_bond": "O–H, by 4%", "bader_charge_of_the_bound_molecule_e": -0.01, "binding_energy_eV": {"r²SCAN+rVV10": -0.96, "rev-vdW-DF2": -0.89, "optB88-vdW": -0.97, "spread": "0.08 eV (8%)"}, "vibrations": "calculated", "desorption": {"log10_prefactor_per_second_at_250_C": 17.2, "log10_rate_constant_per_second": {"r²SCAN+rVV10": [6.5, 8.6, 10.0], "rev-vdW-DF2": [7.5, 9.4, 10.6], "optB88-vdW": [6.4, 8.5, 9.9], "spread": [1.1, 0.9, 0.7]}}}, "fastest_reaction_by_r²SCAN+rVV10_at_250_C": {"equation": "OH* + AcOH → OAc* + H₂O", "doubts": ["Some of these results are doubtful; see the notes after them."], "sort": "condensation of its O–H with the face's O–H group", "lengths_at_its_top_Å": {"O–H, parting": 1.47, "H–O, forming": 1.0, "Ti–O, forming": 2.06}, "barrier_eV": {"r²SCAN+rVV10": 2.55, "rev-vdW-DF2": 2.56, "optB88-vdW": 2.54, "spread": "0.02 eV (1%)"}, "reaction_energy_with_the_by_product_in_the_gas_eV": {"r²SCAN+rVV10": 0.18, "rev-vdW-DF2": 0.19, "optB88-vdW": 0.11, "spread": "0.08 eV (44%)"}, "desorption_barrier_of_the_by_product_eV": {"r²SCAN+rVV10": 0.81, "rev-vdW-DF2": 0.74, "optB88-vdW": 0.77, "spread": "0.07 eV (9%)"}, "vibrations": "calculated", "log10_prefactor_per_second_at_250_C": 12.2, "notes_on_the_results": {"doubts": ["Another proposed path, which might be lower, came to nothing in DFT.", "Its saddle is very loose, or another motion's."]}}, "log10_rate_of_the_fastest_reaction_per_site_per_second": {"r²SCAN+rVV10": [-19.4, -15.6, -13.1], "rev-vdW-DF2": [-20.5, -16.5, -13.8], "optB88-vdW": [-19.3, -15.5, -13.0], "spread": [1.2, 1.0, 0.8]}}, "HfO₂": {"cell": "1.19 nm², 105 atoms before the gas, 1×1 k-points and 540 eV", "whole_molecule": {"held_by": "1 bond between its O and the face's Hf and 1 hydrogen bond between its H and the face's O", "shortest_distances_Å": {"its O to the face's Hf": 2.34, "its H to the face's O": 1.51}, "its_most_stretched_bond": "O–H, by 7%", "bader_charge_of_the_bound_molecule_e": -0.03, "binding_energy_eV": {"r²SCAN+rVV10": -1.33, "rev-vdW-DF2": -1.14, "optB88-vdW": -1.29, "HSE06-D3(BJ)": -1.31, "ωB97M-V": -1.31, "spread": "0.19 eV (14%)"}, "vibrations": "calculated", "desorption": {"log10_prefactor_per_second_at_250_C": 17.5, "log10_rate_constant_per_second": {"r²SCAN+rVV10": [2.5, 7.3], "rev-vdW-DF2": [4.8, 7.2, 8.9], "optB88-vdW": [3.0, 5.8, 7.7], "HSE06-D3(BJ)": [2.8, 5.6, 7.5], "ωB97M-V": [2.7, 5.6, 7.5]}}}, "fastest_reaction_by_r²SCAN+rVV10_at_250_C": {"equation": "OH* + AcOH → OAc* + H₂O", "sort": "condensation of its O–H with the face's O–H group", "lengths_at_its_top_Å": {"O–H, parting": 1.2, "H–O, forming": 1.23, "Hf–O, forming": 2.49}, "barrier_eV": {"r²SCAN+rVV10": 0.17, "rev-vdW-DF2": 0.2, "optB88-vdW": 0.23, "HSE06-D3(BJ)": 0.21, "ωB97M-V": 0.27, "spread": "0.10 eV (59%)"}, "reaction_energy_with_the_by_product_in_the_gas_eV": {"r²SCAN+rVV10": -0.66, "rev-vdW-DF2": -0.55, "optB88-vdW": -0.63, "HSE06-D3(BJ)": -0.63, "ωB97M-V": -0.67, "spread": "0.12 eV (18%)"}, "desorption_barrier_of_the_by_product_eV": {"r²SCAN+rVV10": 0.53, "rev-vdW-DF2": 0.41, "optB88-vdW": 0.46, "HSE06-D3(BJ)": 0.51, "ωB97M-V": 0.46, "spread": "0.12 eV (23%)"}, "vibrations": "calculated and estimated", "log10_prefactor_per_second_at_250_C": 13.1}, "other_reactions": [{"equation": "AcOH → OAc* + H*, by O–H scission", "notes_on_the_results": {"doubts": ["No barrier was found.", "At 250 °C its product mostly falls back."]}}]}}, "inhibitor_layers": {"oxidised TiN": {"no_layer": "No layer was built, since by r²SCAN+rVV10 the whole molecule leaves within a second even at 100 °C, and no reaction that was found would leave a lasting product within an hour at 1 kPa and up to 400 °C."}, "HfO₂": {"height_Å": 2.2, "bonds_to_the_face": {"C–Hf": {"for_each_molecule": 0.2, "mean_Å": 2.74}, "O–Hf": {"for_each_molecule": 2.4, "mean_Å": 2.26}}, "share_of_the_face_hidden_from_above": 0.95, "widest_opening_with_one_missing_Å": 1.4, "energy_of_adding_the_first_eV": {"r²SCAN+rVV10": -0.66, "rev-vdW-DF2": -0.55, "optB88-vdW": -0.63, "HSE06-D3(BJ)": -0.63, "ωB97M-V": -0.67, "spread": "0.12 eV (18%)"}, "loss_by_H₂O": {"equation": "C₂H₃O₂* + H₂O → AcOH + OH*", "doubts": ["Where a top has no imaginary vibration, its softest one is taken as the reaction's.", "Some of these results are doubtful; see the notes after them."], "reaction_energy_with_the_by_product_in_the_gas_eV": {"r²SCAN+rVV10": 0.88, "rev-vdW-DF2": 0.72, "optB88-vdW": 0.86, "ωB97M-V": 0.97}, "vibrations": "calculated", "log10_rate_per_molecule_per_second": {"r²SCAN+rVV10": [-5.6, -4.2, -3.2], "rev-vdW-DF2": [-6.4, -4.9, -3.8], "optB88-vdW": [-5.7, -4.3], "HSE06-D3(BJ)": [-6.5, -5.0, -3.9], "ωB97M-V": [-6.0, -4.5, -3.5]}, "notes_on_the_results": {"doubts": ["Another proposed path, which might be lower, came to nothing in DFT.", "Its top has no imaginary vibration among the atoms that were moved, so it's very flat, or needs more of the face to move.", "The layer is crowded, in that its weakest molecule gains 0.8 eV less than a lone one in r²SCAN+rVV10. Any one molecule's loss can relieve that, so a fast loss may only thin the layer."]}}, "notes_on_the_results": {"doubts": ["At 200 °C, with the inhibitor at 100 Pa and what it gives off at 0.1 Pa, this layer's free energy is about 0.3 eV a cell above that of a layer of 7 molecules, by r²SCAN+rVV10 and a lone molecule's thermal terms. So it would fill only with more of the inhibitor, or less of that gas."]}}}, "precursor_on_a_full_layer": {"HfO₂": {"cell": "1.19 nm², with 145 atoms in the slab and its layer, 1×1 k-points and a cutoff of 540 eV", "whole_molecule": {"held_by": "bonding of its Hf to an inhibitor's O", "shortest_distances_Å": {"its Hf to an inhibitor's O": 2.33}, "height_of_its_Hf_above_the_undisturbed_layer's_highest_heavy_atom_Å": 1.8, "bader_charge_of_the_bound_molecule_e": 0.0, "binding_energy_eV": {"r²SCAN+rVV10": -1.04, "rev-vdW-DF2": -0.87, "optB88-vdW": -1.19, "HSE06-D3(BJ)": -1.01, "ωB97M-V": -1.14, "spread": "0.32 eV (31%)"}, "vibrations": "estimated", "desorption": {"log10_prefactor_per_second_at_250_C": 20.9, "log10_rate_constant_per_second": {"r²SCAN+rVV10": [9.7, 11.8, "at once"], "rev-vdW-DF2": [11.7, "at once", "at once"], "optB88-vdW": [7.9, 10.4, 12.1], "HSE06-D3(BJ)": [10.1, 12.2, "at once"], "ωB97M-V": [8.6, 10.9, 12.5], "spread": [3.8, null, null]}}}, "reactions": "The layer leaves no site for exchange of its NMe₂ with the face's O–H. The layer leaves no site for a reaction in which the face's O–H bond parts. The clean face's reaction Hf(NMe₂)₄ → Hf(NMe₂)₃* + NMe₂* wasn't searched here. The products of an attack at the O that anchors the inhibitor, with a ligand going to the face's Hf didn't keep their bonds as DFT relaxed them."}}, "comparison": {"about": "These are calculated steps on ideal slabs, and no forecast of whether or where a film grows, even where the methods agree. A rule that we built on such steps called 22 of 50 published cases of selective deposition rightly (44%), where always saying “no selectivity” gets 25. What follows comes from the same states as the rates above. The precursor's uptake is how often an empty site gains it for at least a second. Where the bound molecule stays that long, every collision is assumed to count, less any that a calculated saddle before that state turns back. Otherwise it's the collisions times the chance of its likeliest reaction that leaves its central atom there. It has a range where a product can fall back or carry that atom off, or where the whole molecule, if it ignored its neighbours, would fill most sites but leaves within a second, as the further step that uses that state up takes a second or no time. Where r²SCAN+rVV10 has a by-product leave within that second, its calculated exit is the further step, and gives no range. By our own criterion the inhibitor stays where a lone molecule takes the layer's form within 100 s at 100 Pa, and then can't return to the gas within a second. A form that loses an H to a metal, or an acidic one to a bare metallic nitride's N or a metal's adsorbed O (whose hop to the metal is assumed), stays instead unless it's over 0.2 eV uphill in free energy, with that H adsorbed or gone as H₂ at 0.1 Pa, and always where we lack the H's energy. The layer is then taken to be complete, unless heat removes one of its molecules, or takes one over the top of a scission on a metal (other than a β hydrogen's), within a second, which may only thin it, and the precursor then has no rate. Nor has it where a form that wouldn't last crosses such a top, or loses one of two fragments other than H, sooner than it returns to the gas. Otherwise, where no form stays the surface is taken to be clean, though a few molecules may still break there, and where only another form does, whose layer wasn't calculated, the precursor has no rate. A layer is full by our own cut-off on what a further molecule gains, and a missing molecule's site is as it was before the inhibitor came. Further bonds, cross-links and reactions of a molecule's leftover ligands are left out, and only a few sorts of loss were searched. A form that has given off a by-product is assumed not to return, though on a hydroxylated oxide it might, by taking a neighbouring OH's proton.", "the_inhibitor's_fate": {"oxidised TiN": {"r²SCAN+rVV10": ["reacts too slowly to stay", "reacts too slowly to stay", "reacts too slowly to stay"], "rev-vdW-DF2": ["reacts too slowly to stay", "reacts too slowly to stay", "reacts too slowly to stay"], "optB88-vdW": ["reacts too slowly to stay", "reacts too slowly to stay", "reacts too slowly to stay"]}, "HfO₂": {"note": "These leave out its decomposition, which has no calculated rate.", "r²SCAN+rVV10": ["stays but may not fill its layer", "stays but may not fill its layer", "stays but may not fill its layer"], "rev-vdW-DF2": ["stays but may not fill its layer", "stays but may not fill its layer", "stays but may not fill its layer"], "optB88-vdW": ["stays", "stays", "stays"], "HSE06-D3(BJ)": ["stays but may not fill its layer", "stays but may not fill its layer", "stays but may not fill its layer"], "ωB97M-V": ["stays but may not fill its layer", "stays but may not fill its layer", "stays"]}}, "log10_of_the_precursor's_uptake_on_oxidised TiN_over_that_on_HfO₂": {"without the inhibitor": {"r²SCAN+rVV10": [0.0, 0.0, 0.0], "rev-vdW-DF2": [0.0, 0.0, 0.2], "optB88-vdW": [0.0, 0.0, 0.0], "spread": [0.0, 0.0, 0.2]}}, "at_250_C": {"the inhibitor": "By r²SCAN+rVV10, on oxidised TiN the inhibitor reacts too slowly to stay, and on HfO₂ it stays but may not fill its layer. On oxidised TiN that is the result of our closed, ordered layer of O, and a disordered oxide may well take the inhibitor up. On HfO₂ the full layer's free energy is about 0.3 eV a cell above that of 7 of its 8 molecules, with its by-product at 0.1 Pa, so it may not fill. On HfO₂ no rate is given for the layer's loss by heat. The film's own surface is like HfO₂, so in this model further doses of the inhibitor would fare on the film as they do there.", "without the inhibitor": "By r²SCAN+rVV10, on oxidised TiN the precursor is taken up by reacting (O–H* + Hf(NMe₂)₄ → O–Hf(NMe₂)₃* + HNMe₂, with further changes of bonds), at about 10^4 s⁻¹. On oxidised TiN DFT didn't search for a barrier on the way to that path's start, so the rate may be too high. On HfO₂ the precursor is taken up by reacting (O–H* + Hf(NMe₂)₄ → O–Hf(NMe₂)₃* + HNMe₂), at about 10^4 s⁻¹. Its calculated uptake is within tenfold on the two by all 3 methods. It's over 1 s⁻¹ on both by all 3 methods."}}, "run_times": {"about": "Measured hours of all the calculations that this pair draws on, most of which other records share. A card is a GPU.", "programs": ["dft", "dft", "PET-MAD-S 1.6.0", "simple-dftd3 1.7"], "r²SCAN+rVV10": {"core_hours": 921.09}, "rev-vdW-DF2": {"core_hours": 39.93}, "optB88-vdW": {"core_hours": 43.72}, "HSE06-D3(BJ)": {"core_hours": 7.78, "card_hours": 0.3}, "ωB97M-V": {"core_hours": 29.81, "card_hours": 0.62}, "searches, and other runs": {"core_hours": 398.63, "card_hours": 0.24}}}